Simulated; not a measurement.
{"formula": "Cu2ZnSnS4", "space_group": "I-4", "property": "relaxed structure and ground state", "method": {"name": "rVV10", "program": "VASP 6.6.1", "in_general": "The crystal is relaxed with density functional theory in VASP, a plane-wave PAW code, using rVV10, a nonlocal van der Waals functional, with spin. DFT starts from a learned potential's guess (PET-MAD or PET-OMat) where that lies near the starting structure, and from the starting structure too where the guess goes far. A few collinear magnetic orders are tried wherever a moment survives, and the relaxation keeps the starting symmetry unless such an order lowers it. All this is at 0 K, for perfectly ordered crystals, without zero-point energy, spin–orbit coupling or a Hubbard U. VASP gives the energies, forces and stresses, and our own optimiser moves the atoms and the cell, with the stress corrected for the finite cutoff."}, "values": {"volume_Å3_per_atom": 20.73, "density_g_per_cm3": 4.4, "formation_energy_eV_per_atom": -0.5, "band_gap_eV": 0.0, "magnetic_order": "none"}, "structure": {"cell": {"a": 5.496, "c": 10.981}, "sites": [["Cu", "2a", 0, 0, 0], ["Cu", "2c", 0, 0.5, 0.25], ["Zn", "2b", 0, 0, 0.5], ["Sn", "2d", 0, 0.5, 0.75], ["S", "8g", 0.2408, 0.2664, 0.3797]], "relaxed_in": "rVV10", "starting_structure": "a measured one from the Crystallography Open Database", "before_relaxation": {"space_group": "I-4", "cell": {"a": 5.434, "c": 10.85}, "sites": [["Cu", "2a", 0, 0, 0], ["Cu", "2c", 0, 0.5, 0.25], ["Zn", "2b", 0, 0, 0.5], ["Sn", "2d", 0, 0.5, 0.75], ["S", "8g", 0.2434, 0.2562, 0.3782]]}}, "measured": ["Measured at 293 K: a = 5.434 Å and c = 10.850 Å (Choubrac et al., Inorganic Chemistry, 2012; COD 4328658). The relaxed volume is 3.5% larger. In the measured cell, the relaxed fractional coordinates put every atom within 0.06 Å of its measured place."], "notes_on_the_results": {"notes": ["Relaxed Cu₂ZnSnS₄: space group I-4, 8 atoms in the primitive cell, 20.73 Å³ per atom, 4.40 g/cm³", "Neighbours: Cu1 has 4 S at 2.33 Å [CuS₄ tetrahedron]. Cu2 has 4 S at 2.33 Å [CuS₄ tetrahedron, angles 105 to 112°]. Zn has 4 S at 2.37 Å [ZnS₄ tetrahedron]. Sn has 4 S at 2.49 Å [SnS₄ tetrahedron]. S has 2 Cu at 2.33 Å, 1 Zn at 2.37 Å and 1 Sn at 2.49 Å. The shortest Cu–Cu distance is 3.88 Å, Cu–Zn 3.88 Å, Cu–Sn 3.88 Å and Zn–Sn 3.88 Å.", "Formation energy: −0.500 eV per atom, from fcc Cu (space group Fm-3m), hcp Zn (space group P6_3/mmc), grey Sn (space group Fd-3m) and orthorhombic S₈ (space group Fddd).", "Magnetism: no moments. No lower state came from starting with parallel spins.", "Band gap (rVV10): none, or under 0.05 eV, as the valence and conduction bands touch or nearly do. They are at most 0.01 eV apart, and the search goes no further. The density of states at the Fermi level, averaged over about 0.1 eV, is under 0.02 per eV per atom."]}, "run_times": {"this_calculation": ["VASP, rVV10 single point, 4 runs (8 atoms): from 39 s (128 k-points, light settings) to 86 s (128 k-points, spin-polarised, light settings) on 16 vCPUs (AMD EPYC), summing to 3.6 min.", "The learned potential PET-OMat, finite-difference Hessian to precondition DFT's relaxation (8 atoms): 8 s on 4 vCPUs (Intel Xeon).", "VASP, rVV10 relaxation (8 atoms, 128 k-points, 3 steps): 2.0 min on 16 vCPUs (AMD EPYC).", "VASP, rVV10 single point with band energies (8 atoms, 245 k-points, bands at 628 k-points): 6.6 min on 16 vCPUs (AMD EPYC).", "Together these used 3.3 vCPU-hours."]}}